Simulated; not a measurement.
{"formula": "Mn2Pd5Sb", "space_group": "Pbam", "property": "orbital make-up of the electronic states", "method": {"name": "r²SCAN, with Löwdin's projections of the states", "program": "our DFT code", "known_error": "In our tests on 61 crystals, our DFT code and VASP agreed within 0.05 eV on a centre and 1 point on a share nine times in ten, but another choice of orbitals often changes a share by 10 to 60% of itself, and typically moves a centre by 0.1 eV, or by 0.3 for an early metal's d and 0.7 for a metal's p."}, "notes": ["Our DFT code projects the states on free atoms' orbitals, made orthogonal by Löwdin's method, and our own script averages over energy, so counts and shares are approximate.", "A shell's centre is the mean energy of the middle 80% of its filled states, over all its element's atoms, and its marks are the means around their 10% and 90% points. Its count includes its share of the bonds, so a formally empty shell has one too.", "Energies are from the Fermi level, and states are counted down to −12 eV, or −17 for Sb 5s and Sb 5p. A shell may have gaps between its marks, so its centre is a mean and needn't be a level. Weight in a distant band can pull a mark far out, and the centre too.", "Densities of states are of both spins, and are converged to about 5%, except beside narrow peaks and in dips. Those at the Fermi level are averaged over about 0.1 eV, so beside a steep edge they take in its tail.", "The rest of the states lies in shells that aren't named, such as most elements' outer s, or in no orbital, as between the atoms. Most metals' empty p shells aren't projected on, so their neighbours' counts and shares take in part of that weight.", "These states are calculated without spin–orbit coupling, which would split Sb 5p.", "The remaining notes are on the crystal's structure and ground state.", "r²SCAN can give a metal moments that are too large, or that the real one lacks, and can choose the wrong order."], "values": {"filled_shells": {"Mn 3d": {"electrons_per_atom": 5.4, "centre_eV": -3.5, "lower_mark_eV": -5.1, "upper_mark_eV": -1.8}, "Pd 4d": {"electrons_per_atom": 9.4, "centre_eV": -3.34, "lower_mark_eV": -5.2, "upper_mark_eV": -1.6}, "Sb 5s": {"electrons_per_atom": 1.6, "centre_eV": -10.62, "lower_mark_eV": -11.7, "upper_mark_eV": -3.0}, "Sb 5p": {"electrons_per_atom": 3.5, "centre_eV": -4.77, "lower_mark_eV": -6.8, "upper_mark_eV": -0.9}}, "states_at_the_fermi_level_per_eV_per_atom": 0.4, "mean_states_per_eV_per_atom_in_ranges_from_the_fermi_level": {"−1.5 to 0 eV": 0.46, "−0.3 to 0 eV": 0.34, "0 to 0.3 eV": 0.43, "0 to 1.5 eV": 0.46}, "shares_at_the_fermi_level_percent": {"Pd 4d": 43, "Sb 5p": 15, "Mn 3d": 7, "Sb 5s": 4, "the rest": 31}, "states_at_the_fermi_level_per_eV_per_atom_of_its_element": {"Mn 3d": 0.12, "Pd 4d": 0.28, "Sb 5s": 0.12, "Sb 5p": 0.47}}, "structure": {"cell": {"a": 5.538, "b": 10.914, "c": 4.174}, "sites": [["Mn", "4g", 0.1843, 0.1418, 0], ["Pd", "2b", 0, 0, 0.5], ["Pd", "4g", 0.2045, 0.3867, 0], ["Pd", "4h", 0.0632, 0.7453, 0.5], ["Sb", "2d", 0, 0.5, 0.5]], "relaxed_in": "r²SCAN", "starting_structure": "a calculated one from the Alexandria database"}, "ground_state": {"method": "r²SCAN", "program": "our DFT code", "energy_above_hull_meV_per_atom": 18, "magnetic_order": "antiferromagnetic"}, "notes_on_the_results": {"notes": ["Within 1.5 eV of the Fermi level the density of states, per eV and atom and averaged over about 0.1 eV, is highest (1.00) at the lower end of that range. Within 1.5 eV of the Fermi level it is lowest (0.21) at −0.60 eV."]}, "run_times": {"this_property": ["Our DFT code, r²SCAN single point with density of states (32 atoms, 144 k-points, 784-point k-mesh for the density of states, spin-polarised): 20 min on 16 vCPUs (Intel Xeon)."]}}